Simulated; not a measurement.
{"formula": "BaPd2Si", "space_group": "Cmcm", "property": "optical response and colour of a metal", "method": {"name": "r²SCAN", "program": "dft", "known_error": "In our tests on 21 metals, its reflectance near 633 nm missed the measured one by 4 percentage points in the median, but by 19 to 28 in copper, TiN and AuAl₂, and in an earlier test by 38 in VN."}, "notes": ["The spectrum is that of independent particles, without local fields or spin–orbit coupling. The free electrons' damping isn't calculated, but taken as 0.1 eV. The transitions between bands are smeared by 0.1 eV, and their lifetimes, which would smooth peaks and dips, are left out.", "A reflectance is a flat surface's at normal incidence, and the colour is that of its mirror reflection in daylight. They and ε are means over polarisations. The film is free-standing and has that mean ε, and the sunlight is AM1.5G. The sphere is far smaller than the wavelength, and a value for a range is a mean over photon energy. The dip is the lowest clear local minimum from 390 to 750 nm, and its place is only rough.", "The lowest plasmon is taken as the first energy at which ε₁ rises through zero with an ε₂ under 2, or under 5 if that zero is sharp. The strongest peak of energy loss can lie far higher. Over 8 eV ε₁ often grazes zero, so the plasmon can be many eV wide, and another zero could have counted. Its energy hasn't been tested against measurement."], "structure": {"cell": {"a": 4.156, "b": 12.402, "c": 7.011}, "sites": [["Ba", "4c", 0, 0.0639, 0.25], ["Pd", "8f", 0, 0.3137, 0.0586], ["Si", "4c", 0, 0.7895, 0.25]], "relaxed_in": "r²SCAN", "starting_structure": "a calculated one from the Open Quantum Materials Database"}, "values": {"unscreened_plasma_energy_of_free_electrons_eV": 4.01, "least_unscreened_plasma_energy_over_polarisations_eV": 1.32, "polarisation_of_plasmon_and_onset": "along c", "lowest_plasmon_eV": 10.26, "interband_onset_eV": null, "reflectance_percent": {"450 nm": 43, "550 nm": 46, "633 nm": 49, "650 nm": 50}, "permittivity_at_633_nm": {"ε1": 0.3, "ε2": 11}, "dip_in_reflectance": {"wavelength_nm": 400, "reflectance_percent": 39}, "interband_ε2": {"0.5 eV": 39, "0.75 eV": 17, "1 eV": 17, "1.25 eV": 18, "1.5 eV": 15, "2 eV": 11, "3 eV": 9.2, "5 eV": 4.7}, "colour_CIELAB": {"L*": 74, "a*": 1, "b*": 4, "C*": 4}, "sunlight_absorbed_by_an_opaque_piece_percent": 48, "daylight_through_a_10_nm_film_percent": 39, "width_of_hyperbolic_range_eV": 0.46, "absorption_of_a_small_sphere_in_water_um2_per_um3": {"400 to 700 nm": 21, "700 to 1350 nm": 6.1}, "mean_interband_ε2_from_800_to_2500_nm": 19}, "ground_state": {"method": "r²SCAN", "program": "dft", "energy_above_hull_meV_per_atom": 23, "magnetic_order": "none"}, "notes_on_the_results": {"notes": ["The free electrons' plasma energy is 4.01 eV (4.7 along a, 1.3 along b and 4.9 along c). The plasmon is given for light polarised along c, where the crystal conducts best. That polarisation's ε₁ first rises through zero at 4.84 eV, but with an ε₂ of 4.3 that is too damped to count as a plasmon. With such a loss a zero counts only if its width is under a fifth of its energy, and this one's width is 2.12 eV. The lowest zero that is sharp, or has little loss, is the plasmon at 10.26 eV.", "For light polarised along c, the ε₂ of the transitions between bands is already over 1 at 0.3 eV, the lowest energy that is looked at, so no onset is given. A clear window, in which it stays under 1 just above the plasmon, is looked for only where the plasmon lies under 5 eV.", "At 633 nm, by axis, ε is −8.0 + 11i along a, 10 + 9.6i along b and −1.5 + 11i along c. Depending on the polarisation, it reflects 62% along a, 37% along b and 47% along c, a contrast of 26 points by the unrounded values.", "Between 0.5 and 5 eV, a small sphere of it in water absorbs with its most prominent peak at 4.05 eV, where its cross-section for each volume is 79 μm² per μm³ and ε is −2.3 + 4.7i for the polarisation that absorbs most. The sphere's plasmon needs ε₁ near −3.5 and a small ε₂.", "From 0.61 eV to 1.07 eV the crystal is hyperbolic: ε₁ is negative for one polarisation and positive for another, and in both larger in size than ε₂. The loss matters least at 0.83 eV, where ε is −15 + 23i along a, 11 + 7.8i along b and −37 + 25i along c. Its lower end is set by the positive ε₁, and just beyond it ε is 9.4 + 9.6i along b. Its upper end is set by the negative ε₁, and just beyond it ε is −18 + 18i along c.", "The remaining notes are on the crystal's structure and ground state.", "Another structure of this formula, one from OQMD in space group Pnma, lies 19 meV per atom below the crystal."]}, "run_times": {"this_property": ["r²SCAN single point with independent-particle optics (8 atoms, 324 k-points, 133 bands, k·p interpolation between the k-points): 3.6 min on 4 vCPUs (Intel Xeon)."]}}